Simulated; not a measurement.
{"formula": "Li2UBr6", "space_group": "P-31c", "property": "a calculation that gave no result", "of": {"calculation": "the electrons' response", "settings": {"functional": "hse06"}}, "method": {"name": "the electrons' response in HSE06, for the crystal as relaxed in r²SCAN+rVV10", "program": "dft"}, "notes": ["The remaining notes are on the crystal's structure and ground state.", "A partly filled 5f shell has several states in r²SCAN, and a calculation can end in one that is up to 0.1 eV per atom above the lowest, with another gap and another ranking of the magnetic orders.", "The ground state's moments on uranium are the spins alone, without the orbital moments that spin–orbit coupling brings. The real moments on uranium, and their order, may be quite different, or they may vanish.", "r²SCAN puts the filled 5f levels of uranium too high and the empty ones too low, so the real gap may be much wider than r²SCAN's, as it was by 1.5 to 2 eV in our tests of three dioxides.", "r²SCAN+rVV10 can choose the wrong magnetic order, or give one to a crystal that really has none."], "caution": "The crystal's structure or ground state is in some doubt; see the notes after the results.", "structure": {"cell": {"a": 6.85, "c": 12.575}, "sites": [["Li", "2a", 0, 0, 0.25], ["Li", "2c", "1/3", "2/3", 0.25], ["U", "2d", "2/3", "1/3", 0.25], ["Br", "12i", 0.0046, 0.3332, 0.127]], "relaxed_in": "r²SCAN+rVV10", "starting_structure": "a calculated one from the Open Quantum Materials Database"}, "ground_state": {"method": "r²SCAN+rVV10", "program": "dft", "energy_above_hull_meV_per_atom": 0, "magnetic_order": "ferromagnetic", "kind_of_order_is_decided_in_this_method": false}, "notes_on_the_results": {"notes": ["The hybrid's run starts from a semilocal one with whole bands filled, and that did not reach self-consistency, as can happen where it has no gap.", "The remaining notes are on the crystal's structure and ground state.", "The magnetic order is undecided, since the lowest states are too close to rank with confidence.", "A distortion to a lower symmetry strains the crystal by up to 0.5% and shifts atoms by up to 0.01 Å, which is averaged out in the structure that is given.", "The bands are those of the cell of 36 atoms that gives the energy. It is made of copies or near copies of a smaller one, of 18 atoms, but a fresh run in that ended 4.2 meV per atom higher, with a gap of 0.96 eV on its own k-mesh. Such a difference can come from another state of the electrons, from a slight distortion that is lost, or from the k-mesh.", "A further start on the same structure and k-points, with the DFT code's light search for a lower state, ended 1.8 meV per atom higher. That search tries few states, and is no full test of this one's stability, so there may be a lower one, with other bands.", "No gap with spin–orbit coupling is given, since the r²SCAN+rVV10 runs with it weren't set up from these bands."]}, "run_times": {"this_calculation": ["HSE06 single point (18 atoms, 16 k-points, spin-polarised): 9.9 min on 16 vCPUs (Intel Xeon).", "HSE06 DFPT permittivity and Born charges with their ground state, stopped by an error (18 atoms, 16 k-points, spin-polarised): 13 min on 32 vCPUs (Intel Xeon).", "HSE06 DFPT permittivity and Born charges with their ground state, with its SCF unconverged (18 atoms, 16 k-points, spin-polarised): 3.3 min on 32 vCPUs (Intel Xeon).", "Together these used 11 vCPU-hours."]}}